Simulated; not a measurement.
{"formula": "TiNi6Al", "space_group": "P4/mmm", "property": "plasma frequency and Fermi velocity", "method": {"name": "r²SCAN", "program": "The DFT code and BoltzTraP2 26.3.1", "known_error": "In our tests on 28 metals, its plasma frequencies missed the measured ones by 13% in the median and were mostly too high, most of all in the magnets Fe and FeSn, at 1.7 and 2.6 times the measured."}, "notes": ["BoltzTraP2 interpolated the bands from 1330 irreducible k-points. The sums over the Fermi surface are at 300 K, without spin–orbit coupling. The plasma frequency is Drude's, unscreened. All electrons are taken to have one mean free path λ, which isn't calculated. Correlations that make electrons heavier are left out.", "These are the figures of the magnetic order that is given, and can change much with that order."], "caution": "The crystal's structure or ground state is in some doubt; see the notes after the results.", "structure": {"cell": {"a": 3.561, "c": 7.034}, "sites": [["Ti", "1a", 0, 0, 0], ["Ni", "1c", 0.5, 0.5, 0], ["Ni", "1d", 0.5, 0.5, 0.5], ["Ni", "4i", 0, 0.5, 0.253], ["Al", "1b", 0, 0, 0.5]], "relaxed_in": "r²SCAN", "starting_structure": "a calculated one from the Materials Project"}, "values": {"plasma_frequency_eV": 3.0, "rms_fermi_velocity_1e5_m_per_s": 2.63, "resistivity_times_mean_free_path_1e-16_ohm_m2": 18.3, "lowest_plasma_frequency_eV": 2.71, "highest_plasma_frequency_eV": 3.13, "resistivity_times_mean_free_path_along_best_axis_1e-16_ohm_m2": 17.2, "resistivity_times_mean_free_path_along_worst_axis_1e-16_ohm_m2": 21.3, "spin_polarisation_of_current_percent": -4}, "ground_state": {"method": "r²SCAN", "program": "dft", "energy_above_hull_meV_per_atom": 0, "magnetic_order": "ferromagnetic", "kind_of_order_is_decided_in_this_method": false}, "notes_on_the_results": {"notes": ["The plasma frequency is 3.13 eV in the ab plane and 2.71 along c, with a root mean square of 3.00.", "The resistivity times λ is 17.2 × 10⁻¹⁶ Ω m² in the ab plane and 21.3 along c, with a harmonic mean of 18.3.", "The mean plasma frequency is 2.08 eV for the majority spin and 2.16 eV for the minority spin, which add in squares. In these sums the two spins have 0.07 and 0.49 states per eV and atom, with root-mean-square velocities of 5.19 and 2.02 × 10⁵ m/s. With one relaxation time, the current's spin polarisation is 4%, in favour of the minority spin.", "The remaining notes are on the crystal's structure and ground state.", "The magnetic order is undecided, since the lowest states are too close to rank with confidence. DFT often gives a metal weak moments that the real one lacks, so this one's may not be real."]}, "run_times": {"this_property": ["r²SCAN single point with band energies, 9 runs (8 atoms, 968 k-points, spin-polarised): from 12 s (bands at 90 k-points) to 24 s (bands at 320 k-points) on 16 vCPUs (AMD EPYC), summing to 2.5 min.", "BoltzTraP2, band interpolation and Boltzmann transport, 4 runs (8 atoms, 16 bands): from 6 s (90 irreducible k-points) to 19 s (1,330 irreducible k-points) on 4 vCPUs (AMD EPYC), summing to 45 s.", "Together these used 43 vCPU-minutes."]}}